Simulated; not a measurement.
{"material": "amorphous SiO₂/largely crystalline HfO₂ with an oxide layer of 50% Lu and 50% Nb", "family": "dipole layers between amorphous silica and largely crystalline hafnia", "design": {"dopant": "Nb", "codopant": "Lu", "share": 50}, "added_cations_1e14_per_cm2": {"Lu": 3.63, "Nb": 3.63}, "method": "Learned potentials made this structure. NEP89 quenched the two films, and PET-MAD relaxed them, and then, with every mass set to 25 u, melted the middle of the stack at 5000 K, held it at 3200 K for 4.5 ps, cooled it to 1400 K in 9 ps and then to 100 K, and relaxed it. r²SCAN at 500 eV (PAW, Γ point, dipole correction) then relaxed it for up to 12 steps, towards 0.12 eV/Å. Atoms tagged 0 stayed where the potentials put them, and those tagged 2 moved as one body. The undoped stacks' and crystalline oxides' values were calculated beforehand in the DFT code, with the same PAW files. A threshold shift is the vacuum step of a blank, which is the same stack with a layer of HfO₂, less this stack's.", "check_against_measurements": "This method missed its check: for six elements, differences between mean shifts were 0.32 V off, where 0.25 was allowed and predicting no change gives 0.44. That supports a large change's direction, and not its size. The other quantities are unchecked. No measured shift was compared for Lu. No measured shift was compared for Nb.", "limits": "There is no silicon channel, gate metal or fixed charge, and the layer was put at the interface by hand. The potentials have no explicit long-range electrostatics. PET-MAD's energies favour large dipoles more than r²SCAN's do, so it probably exaggerates differences between layers. The slab's free faces can set its gap. The melt's height is fixed by an assumed volume for each oxide, which the added thickness mostly repeats.", "note": "This is one small glass. Its step scatters from glass to glass by 0.6 to 1.2 V, depending on the layer, so only the mean of many is a prediction. A state's shares are as the DFT code divides it among the atoms, and another division would give other shares.", "zero_of_the_shifts": "The blank only adds HfO₂ to HfO₂, which should shift nothing, yet its vacuum step lies 0.26 ± 0.05 V from that of the stack with no layer, for an unknown cause. So the zero of these shifts is unsure by about that much, and those from the blank were mostly more negative than the measured ones.", "threshold_shift_of_all_cells_V": {"mean": 0.104, "standard_error": 0.074, "cells": 128, "mean_from_the_stack_with_no_layer": 0.369}, "r2SCAN": {"vacuum_step_hafnia_less_silica_eV": -1.001, "slab_gap_eV": 2.981, "highest_filled_state_shares": {"O": 0.9, "Si": 0.0, "Hf": 0.03, "Nb": 0.0, "Lu": 0.06}, "lowest_empty_state_shares": {"O": 0.32, "Si": 0.03, "Hf": 0.0, "Nb": 0.64, "Lu": 0.0}, "threshold_shift_V": -0.368, "largest_force_left_eV_per_angstrom": 0.753, "dopants": {"Lu": {"effective_coordination_number": 4.63, "oxygen_bond_angstrom": 2.2, "share_of_its_oxygens_on_Si": 0.43, "share_of_its_oxygens_on_Hf": 0.33}, "Nb": {"effective_coordination_number": 4.22, "oxygen_bond_angstrom": 1.894, "share_of_its_oxygens_on_Si": 0.31, "share_of_its_oxygens_on_Hf": 0.25}}, "Si_O_Si_bridges": 42, "oxygens_on_one_Si": 12, "O_O_bonds": 0}, "structure_from_the_learned_potentials": {"cell_angstrom": [10.5, 10.5, 29.0], "elements": "O O Si O O O O Si Si O O Si O O O Si O O Si Si Si O O Si O O O Si O O Si Si O O O O O Si Si O O O Si Si O O Si O O Si O O O O O O O O O Si O Si Si O O O O Si Si O O Si Hf O O O Hf Hf O O O Hf O Hf O Hf Hf O O Hf Hf O O O O Hf O O O O Hf Hf O Hf Hf O O O O O O O O O Hf Hf Hf Hf O O O O O Hf O O Hf O O O O Hf O O O Hf Hf O O O Hf O O O Nb O Nb O O O Lu O O O O O O Lu O Lu Nb O Nb O Lu O O O", "tags": "100010111010110001101101111100110011101101010001000101011110010100001000112212121111212222222122211212122112112211121222122111111112122211221221111111111111111111111111", "positions_angstrom": [[7.872, 10.306, 10.229], [0.514, 7.755, 7.869], [7.578, 5.099, 5.907], [5.448, 2.96, 7.262], [0.657, 3.572, 14.121], [6.96, 9.418, 5.69], [8.885, 7.319, 11.813], [7.699, 3.211, 11.203], [3.498, 10.499, 9.28], [1.35, 4.02, 5.323], [7.649, 7.453, 14.155], [0.034, 3.964, 6.307], [10.163, 1.076, 11.118], [3.929, 7.81, 10.882], [3.249, 5.728, 5.553], [6.077, 6.374, 8.161], [7.47, 6.648, 5.334], [9.633, 6.231, 9.436], [9.046, 1.02, 10.003], [3.808, 7.034, 6.317], [4.634, 3.835, 11.192], [4.868, 5.394, 11.728], [5.039, 7.69, 5.488], [4.46, 6.964, 16.056], [2.545, 6.021, 12.453], [5.828, 0.579, 11.118], [3.62, 3.296, 12.275], [5.189, 6.831, 11.056], [6.71, 7.757, 7.594], [0.316, 5.029, 7.499], [6.34, 10.479, 9.593], [2.811, 8.833, 11.566], [4.504, 6.445, 7.691], [2.979, 3.756, 7.394], [8.066, 2.121, 12.41], [2.94, 10.285, 10.804], [8.31, 4.707, 11.321], [4.164, 3.02, 8.218], [9.322, 5.961, 11.009], [8.127, 0.411, 18.434], [4.05, 3.232, 5.07], [1.745, 6.044, 9.625], [5.555, 2.891, 5.655], [8.893, 8.126, 13.223], [9.461, 0.794, 8.501], [3.743, 1.508, 8.627], [9.966, 0.881, 6.972], [4.941, 9.702, 9.28], [0.534, 10.145, 6.659], [2.902, 4.169, 5.803], [2.411, 9.718, 8.399], [6.079, 6.446, 9.759], [6.595, 4.036, 5.143], [6.159, 7.569, 12.099], [0.008, 2.388, 6.695], [5.907, 9.404, 13.792], [8.435, 9.714, 12.932], [1.416, 8.042, 11.264], [10.043, 8.059, 14.31], [0.559, 6.25, 8.51], [9.084, 4.483, 5.742], [6.116, 7.782, 13.694], [1.488, 8.949, 7.313], [4.325, 3.849, 9.595], [8.576, 0.774, 6.162], [6.12, 1.372, 5.48], [6.996, 5.216, 7.443], [7.029, 0.372, 6.416], [1.56, 6.387, 11.273], [2.605, 8.134, 6.427], [6.599, 0.377, 8.041], [6.583, 7.89, 5.97], [1.61, 2.007, 18.489], [2.869, 9.086, 20.226], [6.427, 5.564, 23.921], [1.508, 0.316, 22.115], [4.066, 3.845, 19.778], [2.619, 9.063, 22.397], [0.13, 5.434, 19.229], [9.285, 3.814, 21.917], [1.013, 0.45, 14.093], [1.582, 5.682, 17.657], [7.995, 7.179, 18.25], [9.395, 3.879, 19.827], [3.985, 2.066, 23.886], [1.526, 9.137, 18.362], [0.033, 0.313, 23.503], [4.038, 0.317, 21.921], [9.234, 2.066, 23.877], [2.622, 2.066, 22.406], [7.869, 5.563, 22.394], [9.232, 5.569, 23.873], [6.429, 9.059, 23.922], [2.831, 2.124, 20.204], [1.176, 2.064, 23.93], [5.284, 0.31, 23.506], [4.036, 3.813, 21.922], [0.171, 9.02, 19.975], [2.887, 0.37, 18.281], [6.754, 3.812, 22.115], [3.989, 7.258, 19.861], [5.282, 7.311, 23.5], [0.38, 0.353, 18.234], [5.283, 3.812, 23.507], [7.871, 2.063, 22.399], [8.074, 3.811, 18.321], [2.898, 5.524, 20.334], [1.505, 3.814, 22.116], [7.374, 9.044, 16.478], [3.152, 5.948, 15.974], [9.283, 7.313, 21.91], [6.755, 0.312, 22.112], [8.168, 5.574, 20.264], [5.345, 8.785, 19.57], [6.771, 2.074, 18.632], [0.03, 3.814, 23.505], [7.035, 9.176, 18.426], [2.619, 5.566, 22.4], [1.175, 5.566, 23.924], [9.287, 0.318, 21.915], [5.379, 5.752, 19.896], [4.033, 7.311, 21.916], [6.428, 2.06, 23.926], [4.271, 0.198, 19.717], [6.384, 1.289, 14.126], [0.143, 2.248, 19.849], [9.568, 0.334, 19.803], [5.324, 1.945, 20.028], [8.193, 4.58, 15.586], [0.037, 7.684, 17.854], [5.641, 0.266, 18.09], [0.03, 7.313, 23.497], [8.178, 9.01, 20.184], [1.502, 7.314, 22.105], [3.985, 9.062, 23.872], [7.869, 9.063, 22.392], [6.725, 5.447, 18.488], [8.119, 2.115, 20.293], [6.753, 7.313, 22.104], [1.177, 9.061, 23.922], [9.514, 7.3, 19.677], [9.234, 9.064, 23.867], [3.984, 5.566, 23.877], [6.12, 3.237, 11.278], [6.916, 0.336, 12.656], [2.646, 7.276, 18.316], [10.105, 3.782, 15.597], [0.222, 5.55, 11.678], [5.623, 3.978, 14.426], [8.211, 2.445, 9.884], [5.581, 10.397, 15.835], [0.439, 2.987, 17.05], [3.009, 9.031, 13.158], [8.99, 2.309, 14.84], [5.57, 6.418, 17.127], [5.521, 3.773, 18.346], [0.121, 5.602, 16.231], [10.299, 1.787, 13.115], [4.341, 8.573, 16.128], [3.658, 4.897, 13.733], [7.063, 3.094, 15.059], [3.624, 0.614, 15.289], [2.355, 9.922, 14.785], [1.61, 9.171, 16.31], [9.117, 7.495, 16.155], [6.565, 2.123, 16.532], [5.064, 6.784, 14.445], [2.575, 3.936, 18.26]]}, "structure_after_r2SCAN": {"cell_angstrom": [10.5, 10.5, 29.0], "elements": "O O Si O O O O Si Si O O Si O O O Si O O Si Si Si O O Si O O O Si O O Si Si O O O O O Si Si O O O Si Si O O Si O O Si O O O O O O O O O Si O Si Si O O O O Si Si O O Si Hf O O O Hf Hf O O O Hf O Hf O Hf Hf O O Hf Hf O O O O Hf O O O O Hf Hf O Hf Hf O O O O O O O O O Hf Hf Hf Hf O O O O O Hf O O Hf O O O O Hf O O O Hf Hf O O O Hf O O O Nb O Nb O O O Lu O O O O O O Lu O Lu Nb O Nb O Lu O O O", "tags": "100010111010110001101101111100110011101101010001000101011110010100001000112212121111212222222122211212122112112211121222122111111112122211221221111111111111111111111111", "positions_angstrom": [[7.824, 10.645, 10.318], [0.514, 7.755, 7.869], [7.578, 5.099, 5.907], [5.448, 2.96, 7.262], [1.316, 3.769, 14.2], [6.96, 9.418, 5.69], [8.964, 7.676, 11.507], [7.753, 3.508, 11.128], [3.504, 10.496, 9.265], [1.35, 4.02, 5.323], [8.005, 7.74, 13.951], [0.034, 3.964, 6.307], [10.238, 1.251, 11.053], [4.017, 7.768, 10.836], [3.249, 5.728, 5.553], [6.077, 6.374, 8.161], [7.47, 6.648, 5.334], [9.612, 6.281, 9.336], [9.102, 1.237, 9.969], [3.808, 7.034, 6.317], [4.676, 3.819, 11.146], [4.85, 5.351, 11.71], [5.039, 7.69, 5.488], [4.547, 7.357, 15.914], [2.495, 5.883, 12.406], [5.696, 0.663, 11.038], [3.678, 3.18, 12.198], [5.251, 6.77, 11.075], [6.71, 7.757, 7.594], [0.316, 5.029, 7.499], [6.275, 10.58, 9.581], [2.91, 8.787, 11.514], [4.504, 6.445, 7.691], [2.979, 3.756, 7.394], [8.21, 2.69, 12.491], [2.97, 10.256, 10.786], [8.13, 5.075, 11.204], [4.164, 3.02, 8.218], [9.265, 6.195, 10.903], [8.309, 0.723, 17.942], [4.05, 3.232, 5.07], [1.709, 5.998, 9.639], [5.555, 2.891, 5.655], [9.153, 8.438, 12.932], [9.461, 0.794, 8.501], [3.743, 1.508, 8.627], [9.966, 0.881, 6.972], [4.944, 9.697, 9.223], [0.534, 10.145, 6.659], [2.902, 4.169, 5.803], [2.411, 9.718, 8.399], [6.11, 6.413, 9.749], [6.595, 4.036, 5.143], [6.268, 7.452, 12.104], [0.008, 2.388, 6.695], [6.084, 9.536, 13.46], [8.627, 9.998, 12.762], [1.496, 8.024, 11.241], [10.427, 8.271, 13.858], [0.559, 6.25, 8.51], [9.084, 4.483, 5.742], [6.42, 7.911, 13.632], [1.488, 8.949, 7.313], [4.294, 3.868, 9.572], [8.576, 0.774, 6.162], [6.12, 1.372, 5.48], [6.996, 5.216, 7.443], [7.029, 0.372, 6.416], [1.528, 6.376, 11.267], [2.605, 8.134, 6.427], [6.599, 0.377, 8.041], [6.583, 7.89, 5.97], [1.812, 2.326, 18.161], [3.114, 9.412, 19.746], [6.65, 5.901, 23.421], [1.731, 0.653, 21.615], [4.349, 4.178, 19.284], [2.842, 9.4, 21.897], [0.367, 5.788, 18.953], [9.508, 4.152, 21.416], [1.213, 0.486, 13.623], [1.858, 5.985, 17.483], [8.216, 7.507, 17.719], [9.68, 4.155, 19.297], [4.208, 2.403, 23.385], [1.731, 9.491, 18.036], [0.255, 0.65, 23.002], [4.261, 0.654, 21.421], [9.456, 2.403, 23.376], [2.845, 2.403, 21.906], [8.092, 5.9, 21.893], [9.455, 5.906, 23.372], [6.651, 9.396, 23.421], [3.085, 2.434, 19.765], [1.399, 2.401, 23.429], [5.506, 0.647, 23.006], [4.258, 4.15, 21.422], [0.374, 9.386, 19.587], [3.076, 0.704, 17.849], [6.977, 4.148, 21.614], [4.327, 7.591, 19.296], [5.505, 7.648, 22.999], [0.571, 0.716, 17.815], [5.506, 4.149, 23.007], [8.094, 2.4, 21.899], [8.28, 4.214, 17.843], [3.113, 5.878, 19.72], [1.728, 4.151, 21.616], [7.248, 9.395, 16.016], [3.379, 6.204, 15.768], [9.505, 7.65, 21.41], [6.978, 0.649, 21.612], [8.386, 5.904, 19.773], [5.588, 9.232, 19.214], [7.015, 2.451, 18.094], [0.253, 4.151, 23.004], [7.191, 9.52, 17.953], [2.842, 5.903, 21.899], [1.397, 5.903, 23.423], [9.509, 0.655, 21.414], [5.648, 5.975, 19.629], [4.256, 7.648, 21.415], [6.65, 2.397, 23.425], [4.486, 0.574, 19.271], [6.489, 1.501, 13.799], [0.391, 2.511, 19.584], [9.746, 0.671, 19.334], [5.56, 2.357, 19.501], [8.614, 4.813, 14.911], [0.298, 7.962, 17.557], [5.809, 0.66, 17.625], [0.253, 7.65, 22.996], [8.385, 9.323, 19.695], [1.724, 7.651, 21.604], [4.208, 9.399, 23.371], [8.092, 9.4, 21.891], [6.965, 5.823, 18.176], [8.339, 2.461, 19.759], [6.976, 7.65, 21.604], [1.4, 9.398, 23.421], [9.696, 7.649, 19.258], [9.457, 9.401, 23.367], [4.206, 5.903, 23.377], [6.184, 3.263, 11.083], [6.984, 0.42, 12.451], [2.849, 7.682, 17.885], [10.386, 4.026, 15.404], [0.095, 5.686, 11.674], [5.824, 4.169, 14.137], [8.402, 2.721, 9.87], [5.623, 10.749, 15.49], [0.342, 3.513, 17.157], [3.207, 8.946, 13.083], [9.546, 2.466, 14.711], [5.424, 7.118, 17.316], [5.754, 4.2, 17.797], [0.436, 5.9, 15.952], [10.72, 2.08, 12.932], [4.252, 8.947, 15.715], [3.447, 4.671, 13.736], [7.379, 3.355, 14.46], [3.668, 0.945, 14.888], [2.518, 10.068, 14.526], [1.593, 9.456, 15.978], [9.674, 7.701, 15.765], [7.002, 2.454, 16.017], [5.554, 7.03, 14.63], [2.832, 4.155, 17.786]]}, "run_times": ["melt and quench of 2 cells with the learned potential PET-MAD, 64 runs (168 atoms): 2,389 to 7,216 s each on 4 vCPUs (AMD EPYC, Intel Xeon).", "r²SCAN relaxation, 128 runs (168 atoms): 129 to 948 s each on 16 vCPUs (AMD EPYC, Intel Xeon).", "HSE06 single point, 4 runs (168 atoms): 418 to 875 s each on 16 vCPUs (AMD EPYC, Intel Xeon)."]}